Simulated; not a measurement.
{"conductor": "Mo (bcc)", "grain_boundary": "asymmetric 52.2° boundary (3 -4 0)/(2 -11 10) (Σ75)", "guest": "N", "series": ["One N atom in each repeat of the asymmetric 52.2° boundary (3 -4 0)/(2 -11 10) (Σ75) of Mo (bcc)"], "method_of_the_energies": "Plane-wave PAW DFT in our DFT code, at 0 K, without vibrations or spin–orbit coupling. The periodic cell has 296 atoms, and two boundaries about 16 Å apart, which an inversion makes alike. r²SCAN relaxed its atoms (to 0.015 eV/Å, on a coarser mesh, and without the program's test for saddles) and its third vector. The energies are single points on a mesh of 14 k-points in the whole zone, in a single layer along the normal, with a Gaussian smearing of 0.15 eV extrapolated to none, and with the search for lower electronic states on. Those in PBEsol and RPBE are on r²SCAN's structures, scaled evenly to each method's own bulk volume. The plane waves fade out smoothly around 540 eV in r²SCAN, 510 eV in PBEsol and 510 eV in RPBE. The segregation energy is the cost of moving the guest to the boundary from the perfect crystal, so a negative one favours the boundary. In the perfect crystal the guest has the lowest of 2 forms that r²SCAN relaxed, in holes that a learned potential proposed or in an atom's place. That cell is fixed, and has 144 sites and 64 k-points. Any of the host's atoms that are gained or lost count at the bulk's energy. The clean boundary has the same cutoffs and k-points.", "method_of_the_resistance": "Landauer transmission at zero bias between two semi-infinite perfect crystals, from plane-wave PAW DFT in our DFT code, in r²SCAN, PBEsol and LAK (the meta-GGA of Lebeda, Aschebrock and Kümmel), all on one structure. The junction's potential comes from a slab of 437 atoms, with about 15 Å or more of each crystal, k-points that span 38 Å or more, a Gaussian smearing of 0.1 eV and no search for lower electronic states. Each crystal's potential comes from a bulk run of its own. The plane waves fade out smoothly around 540 eV in r²SCAN, 510 eV in PBEsol and 570 eV in LAK. The conductance per area, G, is averaged over the electrons' energies at 300 K, with the atoms at rest, and is summed over 32 inequivalent k-points in r²SCAN, on a fixed mesh of 10×6. With G₁ and G₂ the perfect crystals' ballistic conductances, the specific resistance is 1/G − (1/G₁ + 1/G₂)/2, a formula that takes the arriving electrons' directions to be randomised. 1 fΩ m² is 10⁻¹⁵ Ω m². The junction is one boundary of the periodic cell, cut midway to the next on each side, and not relaxed again. The program's second, refined self-consistent run was left out.", "structure_found_by": "The clean boundary is the lowest that r²SCAN relaxed after a search on learned potentials. The learned potential PET-MAD relaxed one N atom in each of 250 of the boundary's holes, which gave 147 unlike sites that lie within 4 Å of its plane and beside a disturbed atom. This series takes that potential's three lowest, and others spread evenly over its ranks. This one was number 133 from the lowest, and r²SCAN relaxed it, with no annealing. The guests repeat with the cell.", "tests": "For three lone O and C atoms at such boundaries in Ru and Cu, finer meshes at the boundary changed the segregation energy by at most 0.025 eV (2.5%). A finer sum over k-points, with 15 Å of each crystal in place of 11, changed the added resistance by at most 3% of itself. Thicker grains weren't tested with a guest. Without one, grains about 1.7 times as thick changed the resistance by 7% in MoSi2, by 4% in Cu and by under 2% in seven other conductors. On 15 ordered grain boundaries in 11 conductors, 25 Å of each crystal in the slab changed the resistance by at most 0.5%. As a second code, SIESTA with TBtrans repeated 21 of our smaller general boundaries and faults in PBEsol, on the same structures and by the same formula. Of those, 9 had guests, and all were drawn at random. Our DFT code's whole resistance differed from SIESTA's by a median 0.9%, and by at most 19%.", "lab_check": "We found no usable measurement of what a known amount of an impurity adds to a boundary's resistance. On elemental metals' clean boundaries this method missed its lab check, as in earlier studies, since real polycrystals resisted up to several times as much. These energies haven't been compared with measurements.", "geometry": {"chosen": "At random, from the boundaries with unlike planes on the two sides that fit a small periodic cell, are turned by over 15° and lie over 10° from a symmetric one, leaving out those near Σ3 to Σ11. It stands for a general boundary, but isn't a draw from a real film's.", "lower grain": {"plane": "(3 -4 0)", "along_x": "[0 0 -1]"}, "upper grain": {"plane": "(2 -11 10)", "along_x": "[-1 -2 -2]"}, "disorientation_deg": 52.2, "that_smallest_equivalent_rotation's_axis_from_the_boundary's_normal_deg": 90, "sigma": 75, "largest_strain_of_either_grain_in_the_plane_percent": 0.0, "r²SCAN_lattice_constants_A": [3.151, 3.151, 3.151]}, "guests_per_nm2": 0.67, "segregation_energy_eV": {"r²SCAN": -0.04, "PBEsol": -0.05, "RPBE": -0.06}, "resistance": {"r²SCAN": {"specific_resistance_fOhm_m2": 0.957, "conductance_per_fOhm_m2": 0.5535, "perfect_crystal's_ballistic_conductance_per_fOhm_m2": {"lower grain": 1.19, "upper grain": 1.17}, "percent_of_channels_reflected": {"lower grain": 53.4, "upper grain": 52.6}, "percent_that_must_reflect_for_want_of_a_channel_at_the_same_wavevector_of_this_cell": {"lower grain": 6.0, "upper grain": 4.0}, "change_in_the_resistance_on_every_other_k_point_percent": -0.7}, "PBEsol": {"specific_resistance_fOhm_m2": 0.917, "conductance_per_fOhm_m2": 0.5748, "perfect_crystal's_ballistic_conductance_per_fOhm_m2": {"lower grain": 1.22, "upper grain": 1.21}, "percent_of_channels_reflected": {"lower grain": 53.1, "upper grain": 52.4}, "percent_that_must_reflect_for_want_of_a_channel_at_the_same_wavevector_of_this_cell": {"lower grain": 5.0, "upper grain": 4.0}, "change_in_the_resistance_on_every_other_k_point_percent": -0.7}, "LAK": {"specific_resistance_fOhm_m2": 1.01, "conductance_per_fOhm_m2": 0.5286, "perfect_crystal's_ballistic_conductance_per_fOhm_m2": {"lower grain": 1.15, "upper grain": 1.13}, "percent_of_channels_reflected": {"lower grain": 53.9, "upper grain": 53.1}, "percent_that_must_reflect_for_want_of_a_channel_at_the_same_wavevector_of_this_cell": {"lower grain": 6.0, "upper grain": 4.0}, "change_in_the_resistance_on_every_other_k_point_percent": 0.0}}, "its_range_across_methods_as_percent_of_their_mean": 9.8, "resistivity_that_one_such_boundary_across_a_line_every_10_nm_would_add_uOhm_cm": {"r²SCAN": 9.57, "PBEsol": 9.17, "LAK": 10.1}, "the_clean_boundary": {"r²SCAN_energy_J_m2": 2.03, "specific_resistance_fOhm_m2": {"r²SCAN": 0.945, "PBEsol": 0.906, "LAK": 0.999}}, "added_resistance": {"fOhm_m2": {"r²SCAN": 0.013, "PBEsol": 0.011, "LAK": 0.013}, "as_percent_of_the_clean": {"r²SCAN": 1.4, "PBEsol": 1.2, "LAK": 1.3}, "agreement": "It's within our margin of 1.5% in every method.", "fOhm_m2_on_every_other_k_point": {"r²SCAN": 0.009, "PBEsol": 0.006, "LAK": 0.015}}, "the_boundary": {"about": "In r²SCAN, against the perfect crystal with as many atoms. An atom is disturbed if its dozen or so nearest neighbours lie, as a root mean square, over 0.27 Å from their places on either side. Those counts, the distances and the holes are of the host's atoms alone. A guest's neighbours reach to 1.25 times its shortest bond to another element, allowing for the atoms' sizes.", "guests": [{"height_over_the_boundary's_plane_A": -2.6, "neighbours_A": [["Mo", 1.91], ["Mo", 1.92], ["Mo", 2.14], ["Mo", 2.16], ["Mo", 2.2], ["Mo", 2.22]], "Voronoi_volume_A3": 9.1, "Bader_charge_e": -1.54}], "the_guest_in_the_bulk": {"sort": "an added atom", "neighbours_A": [["Mo", 1.94], ["Mo", 1.94], ["Mo", 2.18], ["Mo", 2.18], ["Mo", 2.18], ["Mo", 2.18]], "Voronoi_volume_A3": 9.2, "Bader_charge_e": -1.55}, "farthest_that_a_host_atom_moved_A": 0.34, "with_the_guests": {"repeat's_area_A2": 148.9, "excess_volume_A3_per_A2": 0.25, "disturbed_atoms_per_nm2": 32.2, "thickness_of_their_layer_A": 5.4, "change_in_pairs_within_3.8_A_per_nm2": {"Mo–Mo": -7.4}, "shortest_distances_A": {"Mo–Mo": {"here": 2.39, "in_the_bulk": 2.73}}, "roomiest_hole's_distance_to_its_atoms_A": {"here": 2.24, "in_the_bulk": 1.76}}, "clean": {"repeat's_area_A2": 148.9, "excess_volume_A3_per_A2": 0.23, "disturbed_atoms_per_nm2": 31.6, "thickness_of_their_layer_A": 5.2, "change_in_pairs_within_3.8_A_per_nm2": {"Mo–Mo": -7.4}, "shortest_distances_A": {"Mo–Mo": {"here": 2.39, "in_the_bulk": 2.73}}, "roomiest_hole's_distance_to_its_atoms_A": {"here": 2.23, "in_the_bulk": 1.76}}}, "structure": {"repeat_in_the_plane_A": [[9.4523, 0.0, 0.0], [-3.1508, 15.7539, 0.0]], "lower_crystal": {"fills_the_heights_below_A": -0.158, "vectors_A": [[-3.1508, 0.0, 0.0], [0.0, -15.7539, 0.0], [1.5754, -2.2055, 0.3151]], "atoms_A": [["Mo", -1.575, 7.877, 0.0]]}, "atoms_between_A": [["Mo", 4.727, 7.884, -0.012], ["Mo", -1.575, 7.877, 0.0], ["Mo", 1.574, 7.87, 0.012], ["Mo", 6.327, 5.677, 0.292], ["Mo", 3.179, 5.679, 0.297], ["Mo", 0.03, 5.661, 0.327], ["Mo", 4.767, 3.462, 0.594], ["Mo", 1.613, 3.463, 0.608], ["Mo", 7.92, 3.463, 0.619], ["Mo", 6.313, 1.247, 0.922], ["Mo", 3.169, 1.249, 0.925], ["Mo", 0.013, 1.257, 0.941], ["Mo", -1.598, 14.807, 1.269], ["Mo", 4.705, 14.812, 1.277], ["Mo", 1.553, 14.806, 1.286], ["Mo", 6.256, 12.625, 1.588], ["Mo", -0.043, 12.619, 1.595], ["Mo", 3.103, 12.611, 1.601], ["Mo", -1.622, 10.407, 1.886], ["Mo", 4.685, 10.412, 1.896], ["Mo", 1.535, 10.403, 1.911], ["Mo", 6.286, 8.193, 2.197], ["Mo", 0.002, 8.172, 2.213], ["Mo", 3.151, 8.191, 2.215], ["Mo", 4.767, 6.0, 2.516], ["Mo", 7.9, 5.984, 2.53], ["Mo", 1.637, 5.983, 2.535], ["Mo", 3.237, 3.792, 2.758], ["Mo", 6.343, 3.791, 2.768], ["Mo", 0.057, 3.812, 2.841], ["Mo", 1.643, 1.549, 3.089], ["Mo", 4.773, 1.552, 3.105], ["Mo", 7.887, 1.549, 3.118], ["Mo", 6.253, 15.125, 3.511], ["Mo", 3.091, 15.089, 3.519], ["Mo", -0.044, 15.091, 3.522], ["Mo", -1.658, 12.95, 3.804], ["Mo", 4.647, 12.955, 3.811], ["Mo", 1.491, 12.966, 3.84], ["Mo", -0.084, 10.75, 4.062], ["Mo", 6.214, 10.756, 4.067], ["Mo", 3.07, 10.722, 4.097], ["Mo", -1.606, 8.487, 4.336], ["Mo", 1.601, 8.463, 4.402], ["Mo", 4.704, 8.523, 4.419], ["Mo", 6.351, 6.312, 4.779], ["Mo", 3.254, 6.341, 4.784], ["Mo", 0.073, 6.223, 4.829], ["N", 0.137, 4.09, 5.025], ["Mo", 4.867, 4.139, 5.026], ["Mo", 7.677, 4.099, 5.055], ["Mo", 2.055, 4.1, 5.063], ["Mo", 0.133, 1.933, 5.152], ["Mo", 3.307, 1.831, 5.192], ["Mo", 6.37, 1.828, 5.221], ["Mo", -1.749, 15.43, 5.75], ["Mo", 4.531, 15.345, 5.843], ["Mo", 1.397, 15.352, 6.053], ["Mo", 6.111, 13.313, 6.113], ["Mo", 2.906, 13.221, 6.119], ["Mo", -0.234, 13.259, 6.145], ["Mo", 1.389, 11.011, 6.213], ["Mo", -1.777, 11.066, 6.217], ["Mo", 4.559, 11.106, 6.224], ["Mo", -0.097, 8.772, 6.317], ["Mo", 6.263, 8.774, 6.455], ["Mo", 3.174, 8.751, 6.654], ["Mo", 4.96, 6.601, 7.155], ["Mo", 8.218, 1.826, 7.217], ["Mo", 0.277, 4.137, 7.241], ["Mo", -1.318, 6.621, 7.274], ["Mo", 3.514, 4.315, 7.278], ["Mo", 2.016, 1.907, 7.283], ["Mo", 1.831, 6.383, 7.298], ["Mo", 5.123, 2.193, 7.362], ["Mo", 6.65, 4.457, 7.379], ["Mo", 1.083, 8.803, 8.398], ["Mo", -1.602, 9.453, 8.441], ["Mo", 2.646, 11.042, 8.464], ["Mo", 5.22, 10.147, 8.465], ["Mo", 4.201, 13.207, 8.507], ["Mo", -0.042, 11.677, 8.509], ["Mo", 6.787, 12.383, 8.517], ["Mo", 1.492, 13.901, 8.593], ["Mo", -1.152, 14.673, 8.6], ["Mo", 5.683, 15.391, 8.749], ["Mo", 6.169, 0.299, 8.945], ["Mo", 3.483, 1.01, 9.218], ["Mo", 0.72, 1.921, 9.395], ["Mo", 7.572, 2.702, 9.453], ["Mo", 2.291, 4.105, 9.566], ["Mo", 4.949, 3.37, 9.604], ["Mo", -0.313, 4.91, 9.647], ["Mo", 3.943, 6.285, 9.742], ["Mo", 6.516, 5.612, 9.75], ["Mo", 1.386, 6.959, 10.111], ["Mo", -1.205, 7.716, 10.211], ["Mo", 5.623, 8.415, 10.251], ["Mo", 3.064, 9.202, 10.414], ["Mo", 0.436, 10.004, 10.597], ["Mo", 7.26, 10.708, 10.649], ["Mo", 4.642, 11.445, 10.687], ["Mo", 2.014, 12.206, 10.763], ["Mo", -0.64, 12.93, 10.813], ["Mo", 6.191, 13.662, 10.876], ["Mo", 3.558, 14.386, 10.975], ["Mo", 0.903, 15.081, 11.107], ["Mo", 1.398, 0.068, 11.241], ["Mo", 8.197, 0.799, 11.348], ["Mo", 5.57, 1.526, 11.472], ["Mo", 2.92, 2.265, 11.607], ["Mo", 0.291, 3.032, 11.713], ["Mo", 7.123, 3.76, 11.809], ["Mo", 4.483, 4.503, 11.89], ["Mo", 1.879, 5.218, 12.006], ["Mo", -0.748, 5.955, 12.137], ["Mo", 6.095, 6.684, 12.217], ["Mo", 3.498, 7.429, 12.336], ["Mo", 0.886, 8.169, 12.488], ["Mo", -1.739, 8.911, 12.583], ["Mo", 5.118, 9.644, 12.677], ["Mo", 2.52, 10.395, 12.782], ["Mo", -0.12, 11.147, 12.886], ["Mo", 6.7, 11.884, 12.966], ["Mo", 4.08, 12.608, 13.051], ["Mo", 1.443, 13.337, 13.15], ["Mo", -1.2, 14.074, 13.246], ["Mo", 5.615, 14.797, 13.347], ["Mo", 2.978, 15.52, 13.458], ["Mo", 3.496, 0.5, 13.572], ["Mo", 0.848, 1.23, 13.678], ["Mo", 7.667, 1.963, 13.785], ["Mo", 5.04, 2.699, 13.896], ["Mo", 2.417, 3.436, 14.001], ["Mo", -0.212, 4.172, 14.108], ["Mo", 6.612, 4.906, 14.215], ["Mo", 4.004, 5.645, 14.314], ["Mo", 1.392, 6.38, 14.435], ["Mo", -1.232, 7.117, 14.543], ["Mo", 5.606, 7.86, 14.649], ["Mo", 3.002, 8.602, 14.759], ["Mo", 0.381, 9.344, 14.868], ["Mo", 7.206, 10.082, 14.974], ["Mo", 4.59, 10.822, 15.075], ["Mo", 1.968, 11.559, 15.177], ["Mo", -0.662, 12.292, 15.279], ["Mo", 6.159, 13.025, 15.38], ["Mo", 3.525, 13.755, 15.479], ["Mo", 0.891, 14.484, 15.583], ["Mo", -1.746, 15.213, 15.69]], "upper_crystal": {"fills_the_heights_above_A": 15.743, "vectors_A": [[-9.4523, 0.0, 0.0], [3.1508, -15.7539, 0.0], [-2.6256, 0.7352, 0.105]], "atoms_A": [["Mo", 1.404, -0.541, 15.69]]}}, "run_times": ["relaxations of the guest in the boundary's holes, on the learned potential PET-MAD (296 atoms): 1,207 s on 32 vCPUs (AMD EPYC).", "r²SCAN relaxation of the boundary with its guest, in our DFT code (296 atoms): 1,899 s on 32 vCPUs (Intel Xeon).", "r²SCAN single points of the grains' perfect crystals, in our DFT code, 2 runs (1 atoms): 7 to 11 s each on one H200.", "r²SCAN relaxation of the clean boundary, in our DFT code (294 atoms): 13 s on one H200.", "relaxations of the guest in the perfect crystal's holes, on the learned potential PET-MAD (145 atoms): 68 s on 32 vCPUs (AMD EPYC).", "r²SCAN relaxation of the guest in the perfect crystal, in our DFT code, 2 runs (144 to 145 atoms): 19 to 27 s each on one H200.", "r²SCAN single point of the perfect supercell, in our DFT code, 2 runs (144 atoms): 8 to 79 s each on one H200.", "r²SCAN single point of the guest in the perfect crystal, in our DFT code (145 atoms): 93 s on one H200.", "PBEsol relaxation of the bulk, in our DFT code (1 atoms): 7 s on 16 vCPUs (AMD EPYC).", "PBEsol single point of the guest in the perfect crystal, in our DFT code (145 atoms): 67 s on one H200.", "PBEsol single point of the perfect supercell, in our DFT code (144 atoms): 38 s on one H200.", "RPBE relaxation of the bulk, in our DFT code (1 atoms): 9 s on 16 vCPUs (AMD EPYC).", "RPBE single point of the guest in the perfect crystal, in our DFT code (145 atoms): 68 s on one H200.", "RPBE single point of the perfect supercell, in our DFT code (144 atoms): 38 s on one H200.", "r²SCAN single point of the bicrystal with its guests, in our DFT code (296 atoms): 189 s on one H100.", "PBEsol single point of the bicrystal with its guests, in our DFT code (296 atoms): 93 s on one H100.", "PBEsol single points of the grains' perfect crystals, in our DFT code (1 atoms): 12 s on one H200.", "RPBE single point of the bicrystal with its guests, in our DFT code (296 atoms): 102 s on one H100.", "RPBE single points of the grains' perfect crystals, in our DFT code (1 atoms): 12 s on one H200.", "r²SCAN single point of the bicrystal, in our DFT code (294 atoms): 154 s on one H200.", "PBEsol single point of the bicrystal, in our DFT code (294 atoms): 83 s on one H200.", "RPBE single point of the bicrystal, in our DFT code (294 atoms): 97 s on one H100.", "r²SCAN transmission in our DFT code, in which at least one calculation stopped for want of memory (437 atoms): 2,476 s on 32 vCPUs (Intel Xeon).", "r²SCAN transmission in our DFT code (437 atoms): 909 s on one H100.", "PBEsol transmission in our DFT code (437 atoms): 22,415 s on 32 vCPUs (AMD EPYC).", "LAK transmission in our DFT code, in which at least one calculation stopped for want of memory (437 atoms): 2,224 s on 32 vCPUs (AMD EPYC).", "LAK transmission in our DFT code (437 atoms): 1,026 s on one H100.", "r²SCAN transmission in our DFT code (436 atoms): 521 s on one H200.", "PBEsol transmission in our DFT code (436 atoms): 451 s on one H200.", "LAK transmission in our DFT code (436 atoms): 591 s on one H200.", "r²SCAN relaxation of the boundary with its guests taken out again, in our DFT code (294 atoms): 261 s on 32 vCPUs (AMD EPYC)."]}